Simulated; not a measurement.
{"formula": "RbNp(PO4)2", "space_group": "C2/m", "property": "band gap", "method": {"name": "HSE06, without phonons or spin–orbit coupling", "program": "dft", "known_error": "We have no test on such magnets, and in our tests on four magnetic dioxides of actinides HSE06 missed the measured gap by 0.3 eV on average."}, "notes": ["The least direct gap is taken within one spin.", "Spin–orbit coupling, which is left out, splits a partly filled f shell, and may change this gap markedly.", "Coordinates of k are in the reciprocal axes of the conventional cell.", "The remaining notes are on the crystal's structure and ground state.", "A partly filled 5f shell has several states in r²SCAN, and a calculation can end in one that is up to 0.1 eV per atom above the lowest, with another gap and another ranking of the magnetic orders.", "The ground state's moments on neptunium are the spins alone, without the orbital moments that spin–orbit coupling brings. The real moments on neptunium, and their order, may be quite different, or they may vanish.", "r²SCAN puts the filled 5f levels of neptunium too high and the empty ones too low, so the real gap may be much wider than r²SCAN's, as it was by 1.5 to 2 eV in our tests of three dioxides.", "r²SCAN can choose the wrong magnetic order, or give one to a crystal that really has none."], "caution": "The crystal's structure or ground state is in some doubt; see the notes after the results.", "structure": {"cell": {"a": 8.739, "b": 5.515, "c": 8.507, "beta": 94.61}, "sites": [["Rb", "2a", 0, 0, 0], ["Np", "2c", 0, 0, 0.5], ["P", "4i", 0.3657, 0, 0.7106], ["O", "4i", 0.2331, 0, 0.572], ["O", "4i", 0.309, 0, 0.8696], ["O", "8j", 0.0355, 0.2732, 0.3227]], "relaxed_in": "r²SCAN", "starting_structure": "a calculated one from the Alexandria database"}, "values": {"band_gap_eV": 3.02, "gap_type": "indirect, but nearly direct", "valence_top_at": "Γ", "conduction_bottom_at": "zone-boundary point k = (1, 0, −0.5)", "least_direct_gap_eV": 3.04, "least_direct_gap_at": "zone-boundary point k = (1, 0, 0)", "band_gap_with_spin_orbit_eV": null}, "ground_state": {"method": "r²SCAN", "program": "dft", "energy_above_hull_meV_per_atom": 25, "band_gap_eV": 1.11, "band_gap_with_spin_orbit_eV": 0.91, "magnetic_order": "ferromagnetic", "kind_of_order_is_decided_in_this_method": false}, "notes_on_the_results": {"notes": ["Both edges belong to the majority spin.", "HSE06 with spin–orbit coupling isn't set up here for magnets. The change that the coupling makes in r²SCAN would leave a gap of 2.82 eV, but what it does to this partly filled shell there needn't hold in HSE06.", "The remaining notes are on the crystal's structure and ground state.", "The magnetic order is undecided, since the lowest states are too close to rank with confidence."]}, "run_times": {"this_property": ["HSE06 single point with band energies, 2 runs (12 atoms, 36 k-points, bands at 3 k-points, spin-polarised): 72 s to 2.1 min each on 16 vCPUs (AMD EPYC).", "PBEsol+U single point, 2 runs (12 atoms, 18 k-points, spin-polarised): 8 to 14 s each on 4 vCPUs (Intel Xeon).", "PBEsol+U search for the lowest filling of the orbitals (12 atoms, 18 k-points, spin-polarised, light settings): 19 s on 4 vCPUs (Intel Xeon).", "Together these used 56 vCPU-minutes."]}}